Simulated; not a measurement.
{"formula": "PtGaCrO6", "space_group": "P4_2nm", "property": "magnetic moments under pressure", "method": {"name": "r²SCAN, from cells of slightly less and more volume with the shape and atoms relaxed, at 0 K", "program": "dft", "known_error": "In our tests of r²SCAN on three strongly magnetic metals, the net moment's fall with pressure was within 12% of the measured one in two of them, but three times too small in YFe₂, and in 29 crystals whose d ln m/d ln V was 1 or more, another meta-GGA found no magnetic order in half, and typically differed by a factor of two in the rest."}, "notes": ["The values leave out spin–orbit coupling.", "The remaining notes are on the crystal's structure and ground state.", "Without a U, r²SCAN can turn an insulating oxide or halide with moments into a metal.", "r²SCAN can give a metal moments that are too large, or that the real one lacks, and can choose the wrong order."], "values": {"log_moment_slope_with_log_volume": 1.68, "hydrostatic_bulk_modulus_GPa": 240}, "structure": {"cell": {"a": 4.47, "c": 9.033}, "sites": [["Pt", "2a", 0, 0, 0], ["Ga", "2a", 0, 0, 0.3331], ["Cr", "2a", 0, 0, 0.6648], ["O", "4c", 0.1914, 0.1914, 0.8257], ["O", "4c", 0.1909, 0.1909, 0.5034], ["O", "4c", 0.2016, 0.2016, 0.1682]], "relaxed_in": "r²SCAN", "starting_structure": "a calculated one from the Alexandria database"}, "ground_state": {"method": "r²SCAN", "program": "dft", "energy_above_hull_meV_per_atom": 37, "magnetic_order": "ferromagnetic"}, "notes_on_the_results": {"notes": ["With 2% less and more volume (steps of 0.02 in ln V), and the shape and atoms relaxed, in the same magnetic order, the pressure changes by +5.05 and −4.57 GPa, which is a bulk modulus of 240 GPa. Each 1% of volume changes a by 0.39% and c by 0.23%.", "The integral of the spin density's size, which is 0.31 μB per atom, changes by −3.31% when squeezed and by +3.41% when stretched, so d ln m/d ln V is 1.68. The net moment doesn't change.", "The remaining notes are on the crystal's structure and ground state.", "Spin–orbit coupling takes the ground state's density of states at the Fermi level from 0.08 to 0.10 per eV per atom."]}, "run_times": {"this_property": ["r²SCAN relaxation in a fixed cell, 5 runs (18 atoms, 486 k-points, spin-polarised): from 41 s (2 steps) to 80 s (5 steps) on 16 vCPUs (AMD EPYC), summing to 5.0 min."]}}